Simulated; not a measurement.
{"formula": "Cs2Ag2Cl5", "space_group": "P4/mmm", "property": "orbital make-up of the electronic states", "method": {"name": "r²SCAN+rVV10, with Löwdin's projections of the states", "program": "our DFT code", "known_error": "In our tests on 61 crystals, our DFT code and VASP agreed within 0.05 eV on a centre and 1 point on a share nine times in ten, but another choice of orbitals often changes a share by 10 to 60% of itself, and typically moves a centre by 0.1 eV, or by 0.3 for an early metal's d and 0.7 for a metal's p."}, "notes": ["Our DFT code projects the states on free atoms' orbitals, made orthogonal by Löwdin's method, and our own script averages over energy, so counts and shares are approximate.", "A shell's centre is the mean energy of the middle 80% of its filled states, over all its element's atoms, and its marks are the means around their 10% and 90% points. Its count includes its share of the bonds, so a formally empty shell has one too.", "Energies are from the Fermi level, and states are counted down to −12 eV, or −17 for Cs 5p and Cl 3p. A shell may have gaps between its marks, so its centre is a mean and needn't be a level. Weight in a distant band can pull a mark far out, and the centre too.", "Densities of states are of both spins, and are converged to about 5%, except beside narrow peaks and in dips. Those at the Fermi level are averaged over about 0.1 eV, so beside a steep edge they take in its tail.", "The empty d shell of Cs isn't projected on, though those of Ca, Sr and Ba are. So the other atoms' figures take in part of that weight, and can read up to about a fifth higher than they would beside one of those three.", "The rest of the states lies in shells that aren't named, such as most elements' outer s, or in no orbital, as between the atoms. Most metals' empty p shells aren't projected on, so their neighbours' counts and shares take in part of that weight.", "These states are calculated without spin–orbit coupling, which would split Cs 5p."], "caution": "The crystal's structure or ground state is in some doubt; see the notes after the results.", "structure": {"cell": {"a": 5.042, "c": 10.506}, "sites": [["Cs", "1a", 0, 0, 0], ["Cs", "1b", 0, 0, 0.5], ["Ag", "2h", 0.5, 0.5, 0.2525], ["Cl", "1c", 0.5, 0.5, 0], ["Cl", "4i", 0, 0.5, 0.2756]], "relaxed_in": "r²SCAN+rVV10", "starting_structure": "a calculated one from the Alexandria database"}, "values": {"filled_shells": {"Cs 5p": {"electrons_per_atom": 6.0, "centre_eV": -6.94, "lower_mark_eV": -7.2, "upper_mark_eV": -6.5}, "Ag 4d": {"electrons_per_atom": 9.7, "centre_eV": -2.95, "lower_mark_eV": -4.4, "upper_mark_eV": -1.2}, "Cl 3p": {"electrons_per_atom": 5.6, "centre_eV": -2.33, "lower_mark_eV": -4.5, "upper_mark_eV": -1.0}}, "states_at_the_fermi_level_per_eV_per_atom": 0.17, "mean_states_per_eV_per_atom_in_ranges_from_the_fermi_level": {"−1.5 to 0 eV": 0.82, "−0.3 to 0 eV": 0.38, "0 to 0.3 eV": 0.14, "0 to 1.5 eV": 0.074}, "shares_at_the_fermi_level_percent": {"Cl 3p": 56, "Ag 4d": 39, "the rest": 4}, "states_at_the_fermi_level_per_eV_per_atom_of_its_element": {"Ag 4d": 0.3, "Cl 3p": 0.17}}, "ground_state": {"method": "r²SCAN+rVV10", "program": "our DFT code", "energy_above_hull_meV_per_atom": 22, "magnetic_order": "none"}, "notes_on_the_results": {"notes": ["Within 1.5 eV of the Fermi level the density of states, per eV and atom and averaged over about 0.1 eV, is highest (2.43) at the lower end of that range. Within 1.5 eV of the Fermi level it is lowest (0.000) at the upper end of that range.", "The remaining notes are on the crystal's structure and ground state.", "By the formula's charges, there are holes on its Ag or its anions, which r²SCAN+rVV10 may spread too far. So the real crystal may have moments or a gap, as most other salts with such holes do in our calculations."]}, "run_times": {"this_property": ["Our DFT code, r²SCAN+rVV10 single point with density of states (9 atoms, 196 k-points, 1,183-point k-mesh for the density of states): 25 s on 16 vCPUs (Intel Xeon)."]}}